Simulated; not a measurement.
{"step": "Al(CH3)3Cl* → Al(CH3)3* + Cl*", "face": "W(110)", "about": "Part of a network of reactions for the thermal atomic layer deposition of W on itself. The slab was cut from the crystal at rev-vdW-DF2's lattice (a = 3.172 Å), and is 6.7 Å thick, with its lowest 50% of atoms held. In rev-vdW-DF2's tests of this slab with Cl, CO and an adatom, a finer k-mesh than the energies' moved an energy of adsorption by up to 0.04 eV (2.1%), a wider cell (where the site was the same) by 0.010 eV (0.5%), and more held layers by 0.02 eV (0.8%), where the percentages are of those energies' mean size.", "method": "Plane-wave PAW DFT in our DFT code. rev-vdW-DF2 made the structures and vibrations, from starts that learned potentials proposed, and r²SCAN+rVV10, optB88-vdW and RPBE are single points on those structures. optB88-vdW is close kin to rev-vdW-DF2, so their agreement shows little, and RPBE has no dispersion, so it binds large fragments too weakly. A star marks what is adsorbed. Each fragment is alone in its cell on a clean face, where a film that grows is crowded and rough. Energies are electronic, with no zero-point energy unless they say so. The slab is W64, with its lowest 32 atoms held, in a cell of 1.14 nm² by 27.5 Å, with a dipole correction. Its k-mesh is 3×3 for structures and 3×3 for energies, which are extrapolated from a Gaussian smearing of 0.2 eV. Each energy had a search for lower electronic states. rev-vdW-DF2's also tested for a magnet, and the other methods have spin only where it found one. Wavenumbers are with the slab held still, so by the reduced mass the stretch of a bond to one of its atoms is too low, by up to about half where that atom is much the lighter. Reactants and products are each at their lowest found, and apart, from runs that aren't among those timed here. For a metal complex that any cycle doses, a whole silane, H2, O2, O3 and N2O, that is only among the forms in which it lands from the gas. Atoms count as bonded within 1.22 times the sum of their covalent radii plus 0.1 Å, and hollows of different stacking aren't told apart.", "search": "The learned potential PET-MAD began 18 scans and 40 guesses with the bonds half made, and refined the lowest, which it also tried at 24 other places. Another learned potential climbed from 32 copies of the lowest tops. A second search began from a low pose of Al(CH3)3Cl* that DFT had relaxed, and DFT also tried pulling that apart. DFT tried 4 of the lowest paths, and a lower one may exist. Moves between sites and conformers are taken to be faster than the step. One calculator jumped between all these structures, which is the likely cause of any warning on its trajectory's energy.", "known_errors": ["Against 15 barriers of small molecules on Ru, Rh, Ir and NiAl, derived from measurements (three are those of functionals that match molecular beams, one of them RPBE), the mean absolute error was 0.41 eV (46% of the mean size) in rev-vdW-DF2, 0.50 (55%) in r²SCAN+rVV10, 0.35 (39%) in optB88-vdW and 0.16 (18%) in RPBE. On average rev-vdW-DF2 put the 7 from the gas 0.56 eV (77%) too low, the 5 splittings on the surface 0.29 eV (31%) too low and the 3 recombinations 0.28 eV (22%) too high. In rev-vdW-DF2, 29 differences between them of over 0.2 eV (0.87 on average) were 58% off, and 86% had the right sign. So rev-vdW-DF2 missed our pass mark (0.2 eV and 25%, with differences under 50% off and 85% right in sign). RPBE met it. Trends between faces are barely tested. No measured case had a halogen, a precursor or a large ligand, or was on Mo or a silicide.", "In all 26 whole reactions that were checked against tabulated enthalpies (of metal halides, carbonyls and RuO₄), all four methods put the way from the gaseous precursor to the film too far uphill, by a mean 1.6 to 1.9 eV a molecule (47% to 57% of the mean size). Their spread doesn't show this error, and how it's shared among the steps is unknown.", "A random 162 steps were searched again on PET-MAD alone, about three times as hard and from another seed. In rev-vdW-DF2 its top was over 0.1 eV lower (about 14% of a typical barrier) in 24, and that much higher in 11. Only 10 of the lower ones were converged saddles that lead to the products, and those were at most 0.5 eV lower.", "As a test of the program alone, VASP made r²SCAN+rVV10 single points on the same structures for 1099 steps of smaller fragments without spin. Its barriers differed from our DFT code's by a mean 0.004 eV (0.6% of their mean size), and by at most 0.03."], "outcome": "On the lowest proposed path DFT couldn't converge this step's saddle, so the barrier is only an estimate, which may be too high or too low. The top is no stationary point: DFT relaxed it with its reacting coordinates held where PET-MAD's path was highest, and with springs on any other bond within the adsorbate that was about to part. ", "reaction_energy_eV": {"rev-vdW-DF2": 0.07, "r²SCAN+rVV10": -0.01, "optB88-vdW": 0.07, "RPBE": 0.09, "range": "0.10 eV, of values near zero (0.08 eV without RPBE)", "signs": "too near zero to tell"}, "in_rev-vdW-DF2": {"apart": {"Al(CH3)3Cl*": "Al to 3 W; C to 2 W; H to 1 W; C to 1 W; Cl to 3 W", "Al(CH3)3*": "Al to 3 W; C to 1 W (×3)", "Cl*": "Cl to 3 W"}, "at_the_top": {"bonds_to_the_slab_Å": {"Al1–W(s)": [2.63, 2.79, 2.85], "C2–W(s)": [2.3, 2.58], "H5–W(s)": [2.04], "C6–W(s)": [2.54], "Cl14–W(s)": [2.54, 2.56]}, "own_bonds_Å": {"Al1–C2": 2.42, "C2–H5": 1.17, "Al1–C6": 2.05, "Al1–C10": 1.97}, "bader_charge_e": -0.71, "bader_charges_e": {"Al1": 1.88, "C2": -0.53, "C6": -0.75, "C10": -0.7, "Cl14": -0.61}, "work_function_eV": {"clean": 5.02, "with_it": 4.43}, "d_band_centre_of_the_bonded_atoms_when_clean_eV": 0.0, "largest_move_of_a_slab_atom_Å": 0.12, "wavenumbers_cm-1": "113i 68 97 106 118 139 145 153 168 211 214 219 253 271 324 396 456 500 614 629 642 662 678 784 1169 1186 1266 1316 1331 1370 1394 1403 1443 2245 2762 2822 2915 2930 2939 2982 3005 3016", "structure_Å": "Al1 0.00 0.00 2.24; C2 2.25 -0.87 2.07; H3 2.06 -1.79 2.66; H4 2.18 -0.01 2.77; H5 3.42 -0.91 2.06; C6 0.23 2.00 2.63; H7 0.36 2.97 2.09; H8 -0.69 2.14 3.24; H9 1.10 1.97 3.30; C10 -0.57 -0.87 3.91; H11 0.03 -0.54 4.78; H12 -0.50 -1.96 3.83; H13 -1.62 -0.62 4.13; Cl14 -3.40 0.46 1.97; W(s) 1.17 -0.85 0.05; W(s) 0.27 1.77 0.11; W(s) -1.56 -0.89 0.03; W(s) 3.88 -0.88 0.06; W(s) -4.36 -0.88 0.02; W(s) -2.49 1.77 0.00"}}, "notes": ["Another path has a saddle in rev-vdW-DF2, at +1.18 eV from this top.", "Past the top further bonds part, to give Al(CH3)2* + CH3* + Cl*, so the path doesn't end at the equation's products, and any backward rate follows only from detailed balance."], "notes_on_the_results": {"doubts": ["Al(CH3)3Cl* is 1.35 eV higher in rev-vdW-DF2 in the lowest pose found with no bond past the usual limit."]}, "run_times": ["a search for a fragment's poses with the learned potential PET-MAD (78 atoms): 662 s on 16 vCPUs (AMD EPYC).", "a search for a step's saddles with the learned potential PET-MAD, 2 runs (78 atoms): 767 to 1,137 s each on 16 vCPUs (AMD EPYC, Intel Xeon).", "rev-vdW-DF2 search for a saddle and its ends in our DFT code, with the learned potential PET-MAD choosing the steps, 5 runs (78 atoms): 1,776 to 4,518 s each on 16 vCPUs (AMD EPYC, Intel Xeon).", "rev-vdW-DF2 relaxation of a slab in our DFT code (64 atoms): 78 s on 16 vCPUs (Intel Xeon).", "rev-vdW-DF2 single point on a slab in our DFT code, with a search for lower electronic states, 3 runs (64 to 78 atoms): 57 to 1,103 s each on 16 vCPUs (AMD EPYC, Intel Xeon).", "r²SCAN+rVV10 single point on a slab in our DFT code, with a search for lower electronic states, 2 runs (64 to 78 atoms): 157 to 232 s each on 16 vCPUs (AMD EPYC, Intel Xeon).", "optB88-vdW single point on a slab in our DFT code, with a search for lower electronic states, 2 runs (64 to 78 atoms): 48 to 71 s each on 16 vCPUs (AMD EPYC).", "RPBE single point on a slab in our DFT code, with a search for lower electronic states, 2 runs (64 to 78 atoms): 58 to 75 s each on 16 vCPUs (Intel Xeon).", "searches for saddles and their ends with a learned potential, and not DFT (78 atoms): 17 s on one shared H100.", "rev-vdW-DF2 force constants of an adsorbate by finite differences in our DFT code, 3 runs (78 atoms): 1,014 to 2,407 s each on 16 vCPUs (AMD EPYC, Intel Xeon)."]}